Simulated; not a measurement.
{"formula": "Mg2InTaO6", "space_group": "R3", "property": "Seebeck coefficient against doping and temperature", "of": {"carriers": "holes"}, "method": {"name": "Boltzmann equation at a constant relaxation time, on HSE06's bands with spin–orbit coupling, as our own script fitted them to its levels and r²SCAN's", "program": "The DFT code and BoltzTraP2 26.3.1", "known_error": "In our only tests with gaps over 1 eV in r²SCAN, on three oxides and TiCoSb, whose gaps reach 2.2 eV, it fell short of all 14 measured coefficients, typically by a third."}, "notes": ["BoltzTraP2 interpolated the bands from 210 k-points that symmetry leaves distinct, and misses further points near the edges by about 1 meV.", "Each mass is that of one parabolic band with as many holes and the same conductivity or Seebeck coefficient.", "The values without an axis are for grains of all orientations side by side.", "While one sign of carrier conducts, the coefficient depends on how the relaxation time changes with energy, and not on its length. The second set of values has scattering in proportion to the density of states, which in doped crystals missed measurements by more, nearly always falling short, and sometimes had the wrong sign.", "Doping only moves the Fermi level in the static crystal's bands, which is crude at 10²¹ per cm³. Phonon drag and polarons are left out, and whether the crystal can be so doped or so heated isn't calculated.", "The remaining notes are on the crystal's structure and ground state.", "In a wide-gap oxide of Ti, V, Nb, Ta, Mo or W, the gap in r²SCAN is typically 0 to 15% below the measured edge of absorption, by our tests."], "caution": "Some of these results are doubtful; see the notes after them.", "values": {"net_doping_per_cm3": [1e+18, 1e+19, 1e+20, 1e+21], "seebeck_coefficient_microvolt_per_K": {"300 K": [680, 483, 294, 140], "600 K": [801, 603, 406, 218], "900 K": [850, 652, 454, 258]}, "seebeck_coefficient_with_scattering_by_density_of_states_microvolt_per_K": {"300 K": [548, 351, 171, 53], "600 K": [693, 495, 300, 126], "900 K": [770, 572, 374, 186]}, "seebeck_coefficient_by_axis_microvolt_per_K": {"a": {"300 K": [681, 484, 296, 144], "600 K": [803, 605, 408, 219], "900 K": [848, 650, 452, 256]}, "c": {"300 K": [676, 478, 289, 128], "600 K": [794, 596, 399, 212], "900 K": [855, 657, 460, 266]}}, "conductivity_over_relaxation_time_1e18_per_ohm_m_s": {"300 K": [0.013, 0.13, 1.2, 11], "600 K": [0.0085, 0.085, 0.84, 7.7], "900 K": [0.0062, 0.062, 0.61, 5.8]}, "conductivity_over_relaxation_time_by_axis_1e18_per_ohm_m_s": {"a": {"300 K": [0.015, 0.15, 1.5, 13], "600 K": [0.01, 0.1, 1.0, 9.2], "900 K": [0.0074, 0.074, 0.73, 6.9]}, "c": {"300 K": [0.0084, 0.083, 0.81, 6.8], "600 K": [0.0052, 0.052, 0.52, 4.6], "900 K": [0.0038, 0.038, 0.37, 3.5]}}, "fermi_level_below_the_valence_band_top_eV": {"300 K": [-0.12, -0.06, 0.0, 0.08], "600 K": [-0.34, -0.22, -0.1, 0.03], "900 K": [-0.58, -0.4, -0.23, -0.04]}, "conductivity_mass_in_electron_masses": {"300 K": [2.2, 2.2, 2.3, 2.6], "600 K": [3.3, 3.3, 3.3, 3.7], "900 K": [4.6, 4.6, 4.6, 4.9]}, "seebeck_mass_in_electron_masses": {"300 K": [4.2, 4.3, 4.5, 5.6], "600 K": [5.4, 5.4, 5.4, 5.6], "900 K": [5.3, 5.3, 5.3, 5.2]}, "highest_power_factor_over_relaxation_time_1e10_W_per_m_K2_s": {"300 K": 21, "600 K": 37, "900 K": 39}, "doping_at_that_power_factor_per_cm3": {"300 K": 1e+21, "600 K": 1e+21, "900 K": 1e+21}, "seebeck_coefficient_at_that_power_factor_microvolt_per_K": {"300 K": 140, "600 K": 218, "900 K": 258}, "gap_of_these_bands_eV": 5.48}, "structure": {"cell": {"a": 5.241, "c": 14.131}, "sites": [["Mg", "3a", 0, 0, 0], ["Mg", "3a", 0, 0, 0.5003], ["In", "3a", 0, 0, 0.2135], ["Ta", "3a", 0, 0, 0.7071], ["O", "9b", 0.009, 0.7143, 0.6087], ["O", "9b", 0.0275, 0.3421, 0.7699]], "relaxed_in": "r²SCAN", "starting_structure": "a calculated one, made by putting other elements into a structure from the Materials Project or the Crystallography Open Database and relaxing it with the learned potential PET-OMat"}, "ground_state": {"method": "r²SCAN", "program": "dft", "energy_above_hull_meV_per_atom": 21, "magnetic_order": "none"}, "notes_on_the_results": {"notes": ["The bands are r²SCAN's, corrected by a fit to HSE06's own levels at 46 k-points. Near the edges the fit misses a point that is left out of it by about 3 meV, on average.", "The bands have a gap of 5.48 eV, against a gap of 4.42 eV in r²SCAN with spin–orbit coupling.", "Within 0.3 eV of their top, the valence bands have maxima at a point near k = (0, 0, 0.79) (2 valleys, in one spin–orbit branch), at a point near k = (0, 0, 0.75) (2 valleys, in one spin–orbit branch, 0.05 eV lower), at the zone-boundary point k = (0, 0, 1.5) (one valley, in one spin–orbit branch, 0.06 eV lower), at a point near k = (0, 0, 1.21) (2 valleys, in one spin–orbit branch, 0.10 eV lower) and further off at other points. Here k is in the reciprocal axes of the conventional cell. Valleys with a barrier of under 15 meV between them count as one. Where the coupling parts the spins, a valley that is named for a point may lie beside it.", "The highest power factor is sought among the dopings of 10¹⁷ to 10²¹ per cm³ that give the coefficient the carriers' own sign, and leave the Fermi level within 0.5 eV of the gap. At 300, 600 and 900 K it is still rising at one of those limits."]}, "run_times": {"this_property": ["r²SCAN+SOC single point with band energies, 5 runs (10 atoms, 98 k-points): from 6 s (bands at 7 k-points) to 27 s (bands at 100 k-points) on 16 vCPUs (Intel Xeon), summing to 79 s.", "Gaussian-process model of a hybrid's correction to the bands, 3 runs: 3 to 4 s each on 4 vCPUs (Intel Xeon), summing to 10 s.", "HSE06+SOC single point with band energies, 2 runs (10 atoms, 50 k-points, light settings): 82 s (bands at 16 k-points) and 3.2 min (bands at 20 k-points) on 16 vCPUs (Intel Xeon).", "BoltzTraP2, band interpolation and Boltzmann transport (10 atoms, 20 bands, 210 irreducible k-points): 22 s on 4 vCPUs (Intel Xeon).", "BoltzTraP2, band interpolation and search for valleys (10 atoms, 20 bands, 210 irreducible k-points): 5 s on 4 vCPUs (Intel Xeon).", "Together these used 97 vCPU-minutes."]}}